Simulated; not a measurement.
{"formula": "La2ZnSnO6", "space_group": "R-3", "property": "elastic stiffness", "method": {"name": "r²SCAN, from the stresses under small strains with the atoms relaxed, at 0 K", "program": "dft", "known_error": "In our tests of r²SCAN on semiconductors and insulators without moments, the bulk modulus was typically 6% from the measured one (167 crystals), and the shear modulus 4%, mostly too high (57)."}, "notes": ["The values leave out spin–orbit coupling.", "The remaining notes are on the crystal's structure and ground state.", "The gap in r²SCAN is typically 20 to 30% too narrow, by our tests."], "caution": "Some of these results are doubtful; see the notes after them.", "values": {"bulk_modulus_GPa": null, "shear_modulus_GPa": null, "young_modulus_GPa": null, "poisson_ratio": null, "elastically_stable": null, "elastic_constants_GPa": null, "density_g_per_cm3": 7.1}, "structure": {"cell": {"a": 5.743, "c": 13.698}, "sites": [["La", "6c", 0, 0, 0.2499], ["Zn", "3a", 0, 0, 0], ["Sn", "3b", 0, 0, 0.5], ["O", "18f", 0.0057, 0.4165, 0.2503]], "relaxed_in": "r²SCAN", "starting_structure": "a calculated one from the Alexandria database"}, "ground_state": {"method": "r²SCAN", "program": "dft", "energy_above_hull_meV_per_atom": 38, "magnetic_order": "none"}, "notes_on_the_results": {"notes": ["A strain of about 1% moves atoms by up to 0.34 Å, and that cell ends about 3 meV per atom below the relaxed crystal. So the crystal is unstable, or only a small barrier keeps it from a lower structure, and there are no reliable elastic constants. Atoms of the site O move furthest, one of them roughly along [201], under the strain ε₃ = +1%, ε₄ = +1.5% (x along a and y in the plane of a and b).", "A linear fit to the stresses all the same gives, in GPa, C₁₁ = 233, C₁₂ = 159, C₁₃ = 112, C₃₃ = 198, C₄₄ = 21.5, C₁₄ = 21.9, C₁₅ = 28.9 (atoms relaxed under strains of about 1%, x along a and y in the plane of a and b). By those the crystal would be mechanically unstable, but such a fit can't show that it is. These numbers may be far off, and don't count as results.", "That fit includes the lower structure's stress, so its numbers aren't this crystal's."]}, "run_times": {"this_property": ["r²SCAN relaxation in a fixed cell for the elastic constants, 4 runs (10 atoms, 5×5×5 k-mesh): from 14 s (7 steps) to 21 s (11 steps) on 16 vCPUs (AMD EPYC), summing to 66 s."]}}